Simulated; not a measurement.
{"formula": "Zr2Al3C4", "space_group": "P6_3/mmc", "property": "relaxed structure and formation energy", "method": {"name": "r²SCAN", "program": "dft", "known_error": "On alloys and other crystals with few anions or none in our tests, it missed measured formation enthalpies by 0.05 eV per atom and volumes by 1.5% on average. Its competing phases and elements may have used any of our builds. Put on one zero, their energies agreed within 0.13 meV per atom in nine of ten, but about one magnetic run in fifty ended in another state."}, "notes": ["A learned potential took the relaxation's first steps, and DFT finished it. No distortion of lower symmetry was looked for, except any that an order of spins or orbitals brings, so the crystal may be unstable against one.", "The hull is built from a list of measured and predicted phases of these elements, in the same method. Most of those were relaxed by a learned potential and then loosely by DFT, which in a few left the potential's cell as it was.", "In our tests the cohesive energies of 22 transition metals missed by 0.4 eV per atom on average, and a compound carries its elements' errors in proportion.", "The states at the Fermi level are averaged over about 0.1 eV.", "A label such as Al1 counts that element's sites, in the structure's order.", "The formation energy is relative to ω-Zr (lower in r²SCAN than its usual form), fcc Al and graphite.", "The relaxed crystal is itself among the listed phases, one from the Materials Project."], "structure": {"cell": {"a": 3.349, "c": 22.228}, "sites": [["Zr", "4f", "1/3", "2/3", 0.5587], ["Al", "2c", "1/3", "2/3", 0.25], ["Al", "4e", 0, 0, 0.1597], ["C", "2a", 0, 0, 0], ["C", "2b", 0, 0, 0.25], ["C", "4f", "1/3", "2/3", 0.1289]], "relaxed_in": "r²SCAN", "before_relaxation": {"source": "a calculated one from the Materials Project", "space_group": "P6_3/mmc", "cell": {"a": 3.346, "c": 22.225}, "sites": [["Zr", "4f", "1/3", "2/3", 0.5587], ["Al", "2c", "1/3", "2/3", 0.25], ["Al", "4e", 0, 0, 0.1598], ["C", "2a", 0, 0, 0], ["C", "2b", 0, 0, 0.25], ["C", "4f", "1/3", "2/3", 0.1289]]}}, "values": {"formation_energy_eV_per_atom": -0.608, "energy_above_hull_meV_per_atom": 0, "cohesive_energy_eV_per_atom": 6.45, "band_gap_eV": 0.0, "states_at_fermi_level_per_eV_per_atom": 0.1, "unenhanced_sommerfeld_coefficient_mJ_per_K2_per_mol_of_atoms": 0.24, "density_g_per_cm3": 4.79, "volume_Å3_per_atom": 11.99, "magnetic_order": "none", "dimensions_of_bonding": 3, "is_polar": false, "nearest_neighbours_Å": {"Al–C": 1.93, "Zr–C": 2.33}, "neighbours": {"Zr": "6 C (3 at 2.33 and 3 at 2.48 Å), 3 Al at 2.96 Å and 9 Zr (3 at 3.25 and 6 at 3.35 Å) [ZrC₆ octahedron, angles 85 to 92°]", "Al1": "5 C (3 at 1.93 and 2 at 2.69 Å) [AlC₃ trigonal plane]", "Al2": "4 C (1 at 2.01 and 3 at 2.05 Å), 3 Al at 2.79 Å and 3 Zr at 2.96 Å [AlC₄ tetrahedron]", "C1": "6 Zr at 2.33 Å", "C2": "5 Al (3 at 1.93 and 2 at 2.01 Å)", "C3": "4 Al (3 at 2.05 and 1 at 2.69 Å) and 3 Zr at 2.48 Å"}, "lowest_mixture_of_other_formulas": [{"formula": "Zr3Al3C5", "space_group": "P6_3/mmc", "share_of_atoms": 0.804, "formation_energy_eV_per_atom": -0.689, "structure_is_from": "the Materials Project"}, {"formula": "Al4C3", "space_group": "R-3m", "share_of_atoms": 0.184, "formation_energy_eV_per_atom": -0.22, "structure_is_from": "the Materials Project"}, {"formula": "ZrAl3", "space_group": "I4/mmm", "share_of_atoms": 0.012, "formation_energy_eV_per_atom": -0.525, "structure_is_from": "the Materials Project"}], "energy_above_that_mixture_meV_per_atom": -8}, "measured": ["Measured on Zr2Al3C4 (P63mc): density 4.73 g/cm³ (ceramic)."], "notes_on_the_results": {"notes": ["Through its 6 C, Zr shares edges with 9 Zr and 3 Al, and corners with 3 Zr (Zr–C–Zr 180°) and 6 Al. Through its 5 C, Al1 shares edges with 6 Al, and corners with 6 Zr and 6 Al (Al–C–Al 120°). Through its 4 C, Al2 shares edges with 3 Zr and 3 Al, and corners with 3 Zr and 7 Al (Al–C–Al 109 to 180°).", "Learned potentials relaxed some other structures of this formula and put them higher, and DFT didn't calculate them. The nearest is in space group P-3m1, and is estimated to lie about 255 meV per atom higher.", "No moments survive from a start with parallel spins."]}, "run_times": {"relaxation_and_ground_state": ["The learned potential PET-MAD, first guess at the structure, which DFT may not use (18 atoms): 11 s on 4 vCPUs (AMD EPYC).", "r²SCAN single point, 4 runs (18 atoms): from 7 s (49 k-points, spin-polarised) to 26 s (242 k-points, spin-polarised, light settings) on 4 vCPUs, summing to 52 s.", "r²SCAN relaxation (18 atoms, 242 k-points, 5 steps): 11 s on 4 vCPUs (AMD EPYC 9R45).", "r²SCAN single point with band energies (18 atoms, 288 k-points, bands at 106 k-points): 36 s on 4 vCPUs (Intel Xeon Platinum 8259CL).", "Together these used 7.3 vCPU-minutes."]}}